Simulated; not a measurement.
{"series": "On fluorinated anatase TiO₂(101), with 10.3 F per nm², one Ti atom takes one CH₃ after another", "what_changes": "their number", "about": "These values are gathered from the members' own records, and the series may have further members that aren't given here. A pair of members is compared in the methods that have both. The methods disagree on it if two put it in opposite orders, each by more than any stated margin, and it's otherwise too close to tell if one is within that margin. Signs are counted likewise. A percentage is null where the mean size is within the margin. Agreement between methods doesn't show that they're right.", "quantities": [{"quantity": "the energy to take up the last ligand from its acid, in eV", "methods_and_checks": ["A model of a step in thermal atomic layer etching. Materials and reagents are varied systematically, so this pair needn't be a known or workable etch. Each value is the energy of its equation's right side less the left, so a large positive one is a very unfavourable step. What isn't in square brackets is a gas. Each gas is the one written molecule, though some would condense or form dimers, as those of Al and Ga do strongly. Plane-wave PAW DFT, with no zero-point terms. Learned potentials proposed the structures, r²SCAN+rVV10 converged them, and any other method is a single point on those. RPBE has no dispersion term, so can put a state that dispersion binds, as it does a large adsorbed molecule, far too high. This sort missed our check against the temperatures at which chlorosilanes and TiCl₄ begin to etch fluoride powders, which tests only an order. Over 17 cases, the energy of an atom's whole removal from one flat face in r²SCAN+rVV10 put 28 of 38 like pairs (74%) in the measured order, where the mark was 75% and chance gives 50%. Those cases rest on seven slabs, and no other ligand or sort of surface was tested. With two or more ligands on the atom, one search alone can miss a far lower form. "], "members": [{"member": "1", "note": "[surface] + CH₄ → [Ti with 1 CH₃] + HF.", "r²SCAN+rVV10": 2.01, "HSE06-D3(BJ)": 1.76, "rev-vdW-DF2": 1.96, "RPBE": 2.1, "ωB97M-V": 1.8}, {"member": "2", "note": "[Ti with 1 CH₃] + CH₄ → [Ti with 2 CH₃] + HF. By a learned potential, the surface with 2 CH₃ on its Ti atom and 2 F fewer is metastable by about 2.6 eV.", "r²SCAN+rVV10": 2.6, "HSE06-D3(BJ)": 2.39, "rev-vdW-DF2": 2.5, "RPBE": 2.81, "ωB97M-V": 2.52}, {"member": "3", "note": "[Ti with 2 CH₃] + CH₄ → [Ti with 3 CH₃] + HF. With 3 CH₃, the Ti atom has moved 2.0 Å from its site, and is already partly removed. By a learned potential, the surface with 3 CH₃ on its Ti atom and 3 F fewer is metastable by about 3.7 eV.", "r²SCAN+rVV10": 3.59, "HSE06-D3(BJ)": 3.51, "rev-vdW-DF2": 3.29, "RPBE": 2.83, "ωB97M-V": 3.5}, {"member": "4", "note": "[Ti with 3 CH₃] + CH₄ → [Ti with 4 CH₃] + HF. With 3 CH₃, the Ti atom has moved 2.0 Å from its site, and is already partly removed. With 4 CH₃, the Ti atom has moved 2.3 Å from its site, and is already partly removed. By a learned potential, the surface with 4 CH₃ on its Ti atom and 4 F fewer is metastable by about 3.7 eV.", "r²SCAN+rVV10": 2.85, "HSE06-D3(BJ)": 2.64, "rev-vdW-DF2": 2.74, "RPBE": 2.84, "ωB97M-V": 2.77}], "agreement": {"margin": 0.03, "all methods but RPBE": {"on_each_member's_sign": {"agree": 4, "disagree": 0}, "on_each_pair's_order": {"agree": 6, "disagree": 0}}, "all methods": {"on_each_member's_sign": {"agree": 4, "disagree": 0}, "on_each_pair's_order": {"agree": 3, "disagree": 0, "too_close_to_tell": 3}}, "HSE06-D3(BJ) against r²SCAN+rVV10": {"on_each_member's_sign": {"agree": 4, "disagree": 0}, "on_each_pair's_order": {"agree": 6, "disagree": 0}, "mean_difference": -0.187, "mean_absolute_difference_as_percent_of_the_mean_size": 6.8, "mean_absolute_difference_in_changes_between_members_as_percent_of_their_mean_size": 10.2}, "rev-vdW-DF2 against r²SCAN+rVV10": {"on_each_member's_sign": {"agree": 4, "disagree": 0}, "on_each_pair's_order": {"agree": 6, "disagree": 0}, "mean_difference": -0.14, "mean_absolute_difference_as_percent_of_the_mean_size": 5.1, "mean_absolute_difference_in_changes_between_members_as_percent_of_their_mean_size": 15.2}, "ωB97M-V against r²SCAN+rVV10": {"on_each_member's_sign": {"agree": 4, "disagree": 0}, "on_each_pair's_order": {"agree": 6, "disagree": 0}, "mean_difference": -0.115, "mean_absolute_difference_as_percent_of_the_mean_size": 4.2, "mean_absolute_difference_in_changes_between_members_as_percent_of_their_mean_size": 8.0}, "RPBE against r²SCAN+rVV10": {"on_each_member's_sign": {"agree": 4, "disagree": 0}, "on_each_pair's_order": {"agree": 3, "disagree": 0, "too_close_to_tell": 3}, "mean_difference": -0.117, "mean_absolute_difference_as_percent_of_the_mean_size": 9.7, "mean_absolute_difference_in_changes_between_members_as_percent_of_their_mean_size": 60.3}}}, {"quantity": "the energy for the atom to leave with its ligands, in eV", "methods_and_checks": ["A model of a step in thermal atomic layer etching. Materials and reagents are varied systematically, so this pair needn't be a known or workable etch. Each value is the energy of its equation's right side less the left, so a large positive one is a very unfavourable step. What isn't in square brackets is a gas. Each gas is the one written molecule, though some would condense or form dimers, as those of Al and Ga do strongly. Plane-wave PAW DFT, with no zero-point terms. Learned potentials proposed the structures, r²SCAN+rVV10 converged them, and any other method is a single point on those. RPBE has no dispersion term, so can put a state that dispersion binds, as it does a large adsorbed molecule, far too high. This sort missed our check against the temperatures at which chlorosilanes and TiCl₄ begin to etch fluoride powders, which tests only an order. Over 17 cases, the energy of an atom's whole removal from one flat face in r²SCAN+rVV10 put 28 of 38 like pairs (74%) in the measured order, where the mark was 75% and chance gives 50%. Those cases rest on seven slabs, and no other ligand or sort of surface was tested. With two or more ligands on the atom, one search alone can miss a far lower form. "], "members": [{"member": "1", "note": "[Ti with 1 CH₃] → [vacancy] + TiF₃(CH₃). Around the vacancy, 1 of the surface's own O has changed site. That state's energy includes this, on which the methods can differ much.", "r²SCAN+rVV10": 3.6, "HSE06-D3(BJ)": 3.72, "rev-vdW-DF2": 2.88, "RPBE": 1.08, "ωB97M-V": 3.64}, {"member": "2", "note": "[Ti with 2 CH₃] → [vacancy] + TiF₂(CH₃)₂. Around the vacancy, 1 of the surface's own O has changed site. That state's energy includes this, on which the methods can differ much. By a learned potential, the surface with 2 CH₃ on its Ti atom and 2 F fewer is metastable by about 2.6 eV.", "r²SCAN+rVV10": 3.32, "HSE06-D3(BJ)": 3.49, "rev-vdW-DF2": 2.64, "RPBE": 0.53, "ωB97M-V": 3.31}, {"member": "3", "note": "[Ti with 3 CH₃] → [vacancy] + TiF(CH₃)₃. With 3 CH₃, the Ti atom has moved 2.0 Å from its site, and is already partly removed. Around the vacancy, 1 of the surface's own O has changed site. That state's energy includes this, on which the methods can differ much. By a learned potential, the surface with 3 CH₃ on its Ti atom and 3 F fewer is metastable by about 3.7 eV.", "r²SCAN+rVV10": 2.18, "HSE06-D3(BJ)": 2.29, "rev-vdW-DF2": 1.75, "RPBE": 0.09, "ωB97M-V": 2.17}, {"member": "4", "note": "[Ti with 4 CH₃] → [vacancy] + Ti(CH₃)₄. With 4 CH₃, the Ti atom has moved 2.3 Å from its site, and is already partly removed. Around the vacancy, 1 of the surface's own O has changed site. That state's energy includes this, on which the methods can differ much. By a learned potential, the surface with 4 CH₃ on its Ti atom and 4 F fewer is metastable by about 3.7 eV.", "r²SCAN+rVV10": 1.88, "HSE06-D3(BJ)": 2.08, "rev-vdW-DF2": 1.52, "RPBE": -0.26, "ωB97M-V": 1.88}], "agreement": {"margin": 0.03, "all methods but RPBE": {"on_each_member's_sign": {"agree": 4, "disagree": 0}, "on_each_pair's_order": {"agree": 6, "disagree": 0}}, "all methods": {"on_each_member's_sign": {"agree": 3, "disagree": 1}, "on_each_pair's_order": {"agree": 6, "disagree": 0}}, "HSE06-D3(BJ) against r²SCAN+rVV10": {"on_each_member's_sign": {"agree": 4, "disagree": 0}, "on_each_pair's_order": {"agree": 6, "disagree": 0}, "mean_difference": 0.15, "mean_absolute_difference_as_percent_of_the_mean_size": 5.5, "mean_absolute_difference_in_changes_between_members_as_percent_of_their_mean_size": 5.1}, "rev-vdW-DF2 against r²SCAN+rVV10": {"on_each_member's_sign": {"agree": 4, "disagree": 0}, "on_each_pair's_order": {"agree": 6, "disagree": 0}, "mean_difference": -0.547, "mean_absolute_difference_as_percent_of_the_mean_size": 19.9, "mean_absolute_difference_in_changes_between_members_as_percent_of_their_mean_size": 21.1}, "ωB97M-V against r²SCAN+rVV10": {"on_each_member's_sign": {"agree": 4, "disagree": 0}, "on_each_pair's_order": {"agree": 6, "disagree": 0}, "mean_difference": 0.005, "mean_absolute_difference_as_percent_of_the_mean_size": 0.5, "mean_absolute_difference_in_changes_between_members_as_percent_of_their_mean_size": 2.5}, "RPBE against r²SCAN+rVV10": {"on_each_member's_sign": {"agree": 3, "disagree": 1}, "on_each_pair's_order": {"agree": 6, "disagree": 0}, "mean_difference": -2.38, "mean_absolute_difference_as_percent_of_the_mean_size": 86.9, "mean_absolute_difference_in_changes_between_members_as_percent_of_their_mean_size": 39.4}}}, {"quantity": "the energy of the whole removal from this site, in eV", "methods_and_checks": ["A model of a step in thermal atomic layer etching. Materials and reagents are varied systematically, so this pair needn't be a known or workable etch. Each value is the energy of its equation's right side less the left, so a large positive one is a very unfavourable step. What isn't in square brackets is a gas. Each gas is the one written molecule, though some would condense or form dimers, as those of Al and Ga do strongly. Plane-wave PAW DFT, with no zero-point terms. Learned potentials proposed the structures, r²SCAN+rVV10 converged them, and any other method is a single point on those. RPBE has no dispersion term, so can put a state that dispersion binds, as it does a large adsorbed molecule, far too high. This sort missed our check against the temperatures at which chlorosilanes and TiCl₄ begin to etch fluoride powders, which tests only an order. Over 17 cases, the energy of an atom's whole removal from one flat face in r²SCAN+rVV10 put 28 of 38 like pairs (74%) in the measured order, where the mark was 75% and chance gives 50%. Those cases rest on seven slabs, and no other ligand or sort of surface was tested. With two or more ligands on the atom, one search alone can miss a far lower form. "], "members": [{"member": "1", "note": "[surface] + CH₄ → [vacancy] + TiF₃(CH₃) + HF. Around the vacancy, 1 of the surface's own O has changed site. That state's energy includes this, on which the methods can differ much.", "r²SCAN+rVV10": 5.61, "HSE06-D3(BJ)": 5.48, "rev-vdW-DF2": 4.85, "RPBE": 3.18, "ωB97M-V": 5.44}, {"member": "2", "note": "[surface] + 2 CH₄ → [vacancy] + TiF₂(CH₃)₂ + 2 HF. Around the vacancy, 1 of the surface's own O has changed site. That state's energy includes this, on which the methods can differ much.", "r²SCAN+rVV10": 7.92, "HSE06-D3(BJ)": 7.63, "rev-vdW-DF2": 7.11, "RPBE": 5.43, "ωB97M-V": 7.63}, {"member": "3", "note": "[surface] + 3 CH₄ → [vacancy] + TiF(CH₃)₃ + 3 HF. Around the vacancy, 1 of the surface's own O has changed site. That state's energy includes this, on which the methods can differ much.", "r²SCAN+rVV10": 10.37, "HSE06-D3(BJ)": 9.95, "rev-vdW-DF2": 9.51, "RPBE": 7.83, "ωB97M-V": 9.99}, {"member": "4", "note": "[surface] + 4 CH₄ → [vacancy] + Ti(CH₃)₄ + 4 HF. Around the vacancy, 1 of the surface's own O has changed site. That state's energy includes this, on which the methods can differ much.", "r²SCAN+rVV10": 12.92, "HSE06-D3(BJ)": 12.37, "rev-vdW-DF2": 12.02, "RPBE": 10.32, "ωB97M-V": 12.47}], "agreement": {"margin": 0.03, "all methods but RPBE": {"on_each_member's_sign": {"agree": 4, "disagree": 0}, "on_each_pair's_order": {"agree": 6, "disagree": 0}}, "all methods": {"on_each_member's_sign": {"agree": 4, "disagree": 0}, "on_each_pair's_order": {"agree": 6, "disagree": 0}}, "HSE06-D3(BJ) against r²SCAN+rVV10": {"on_each_member's_sign": {"agree": 4, "disagree": 0}, "on_each_pair's_order": {"agree": 6, "disagree": 0}, "mean_difference": -0.348, "mean_absolute_difference_as_percent_of_the_mean_size": 3.8, "mean_absolute_difference_in_changes_between_members_as_percent_of_their_mean_size": 5.7}, "rev-vdW-DF2 against r²SCAN+rVV10": {"on_each_member's_sign": {"agree": 4, "disagree": 0}, "on_each_pair's_order": {"agree": 6, "disagree": 0}, "mean_difference": -0.833, "mean_absolute_difference_as_percent_of_the_mean_size": 9.0, "mean_absolute_difference_in_changes_between_members_as_percent_of_their_mean_size": 1.9}, "ωB97M-V against r²SCAN+rVV10": {"on_each_member's_sign": {"agree": 4, "disagree": 0}, "on_each_pair's_order": {"agree": 6, "disagree": 0}, "mean_difference": -0.322, "mean_absolute_difference_as_percent_of_the_mean_size": 3.5, "mean_absolute_difference_in_changes_between_members_as_percent_of_their_mean_size": 3.8}, "RPBE against r²SCAN+rVV10": {"on_each_member's_sign": {"agree": 4, "disagree": 0}, "on_each_pair's_order": {"agree": 6, "disagree": 0}, "mean_difference": -2.51, "mean_absolute_difference_as_percent_of_the_mean_size": 27.3, "mean_absolute_difference_in_changes_between_members_as_percent_of_their_mean_size": 2.3}}}, {"quantity": "the energy to take up the last ligand from another reagent, in eV", "methods_and_checks": ["A model of a step in thermal atomic layer etching. Materials and reagents are varied systematically, so this pair needn't be a known or workable etch. Each value is the energy of its equation's right side less the left, so a large positive one is a very unfavourable step. What isn't in square brackets is a gas. Each gas is the one written molecule, though some would condense or form dimers, as those of Al and Ga do strongly. Plane-wave PAW DFT, with no zero-point terms. Learned potentials proposed the structures, r²SCAN+rVV10 converged them, and any other method is a single point on those. RPBE has no dispersion term, so can put a state that dispersion binds, as it does a large adsorbed molecule, far too high. This sort missed our check against the temperatures at which chlorosilanes and TiCl₄ begin to etch fluoride powders, which tests only an order. Over 17 cases, the energy of an atom's whole removal from one flat face in r²SCAN+rVV10 put 28 of 38 like pairs (74%) in the measured order, where the mark was 75% and chance gives 50%. Those cases rest on seven slabs, and no other ligand or sort of surface was tested. With two or more ligands on the atom, one search alone can miss a far lower form. "], "members": [{"member": "1", "note": "[surface] + Al(CH₃)₃ → [Ti with 1 CH₃] + AlF(CH₃)₂.", "r²SCAN+rVV10": -0.16, "HSE06-D3(BJ)": -0.28, "rev-vdW-DF2": -0.14, "RPBE": 0.04, "ωB97M-V": -0.32}, {"member": "2", "note": "[Ti with 1 CH₃] + Al(CH₃)₃ → [Ti with 2 CH₃] + AlF(CH₃)₂. By a learned potential, the surface with 2 CH₃ on its Ti atom and 2 F fewer is metastable by about 2.6 eV.", "r²SCAN+rVV10": 0.42, "HSE06-D3(BJ)": 0.35, "rev-vdW-DF2": 0.4, "RPBE": 0.75, "ωB97M-V": 0.41}, {"member": "3", "note": "[Ti with 2 CH₃] + Al(CH₃)₃ → [Ti with 3 CH₃] + AlF(CH₃)₂. With 3 CH₃, the Ti atom has moved 2.0 Å from its site, and is already partly removed. By a learned potential, the surface with 3 CH₃ on its Ti atom and 3 F fewer is metastable by about 3.7 eV.", "r²SCAN+rVV10": 1.42, "HSE06-D3(BJ)": 1.47, "rev-vdW-DF2": 1.19, "RPBE": 0.77, "ωB97M-V": 1.38}, {"member": "4", "note": "[Ti with 3 CH₃] + Al(CH₃)₃ → [Ti with 4 CH₃] + AlF(CH₃)₂. With 3 CH₃, the Ti atom has moved 2.0 Å from its site, and is already partly removed. With 4 CH₃, the Ti atom has moved 2.3 Å from its site, and is already partly removed. By a learned potential, the surface with 4 CH₃ on its Ti atom and 4 F fewer is metastable by about 3.7 eV.", "r²SCAN+rVV10": 0.68, "HSE06-D3(BJ)": 0.6, "rev-vdW-DF2": 0.63, "RPBE": 0.78, "ωB97M-V": 0.66}], "agreement": {"margin": 0.03, "all methods but RPBE": {"on_each_member's_sign": {"agree": 4, "disagree": 0}, "on_each_pair's_order": {"agree": 6, "disagree": 0}}, "all methods": {"on_each_member's_sign": {"agree": 3, "disagree": 1}, "on_each_pair's_order": {"agree": 3, "disagree": 0, "too_close_to_tell": 3}}, "HSE06-D3(BJ) against r²SCAN+rVV10": {"on_each_member's_sign": {"agree": 4, "disagree": 0}, "on_each_pair's_order": {"agree": 6, "disagree": 0}, "mean_difference": -0.055, "mean_absolute_difference_as_percent_of_the_mean_size": 11.9, "mean_absolute_difference_in_changes_between_members_as_percent_of_their_mean_size": 10.4}, "rev-vdW-DF2 against r²SCAN+rVV10": {"on_each_member's_sign": {"agree": 4, "disagree": 0}, "on_each_pair's_order": {"agree": 6, "disagree": 0}, "mean_difference": -0.07, "mean_absolute_difference_as_percent_of_the_mean_size": 11.9, "mean_absolute_difference_in_changes_between_members_as_percent_of_their_mean_size": 15.6}, "ωB97M-V against r²SCAN+rVV10": {"on_each_member's_sign": {"agree": 4, "disagree": 0}, "on_each_pair's_order": {"agree": 6, "disagree": 0}, "mean_difference": -0.0575, "mean_absolute_difference_as_percent_of_the_mean_size": 8.6, "mean_absolute_difference_in_changes_between_members_as_percent_of_their_mean_size": 9.4}, "RPBE against r²SCAN+rVV10": {"on_each_member's_sign": {"agree": 3, "disagree": 1}, "on_each_pair's_order": {"agree": 3, "disagree": 0, "too_close_to_tell": 3}, "mean_difference": -0.005, "mean_absolute_difference_as_percent_of_the_mean_size": 47.8, "mean_absolute_difference_in_changes_between_members_as_percent_of_their_mean_size": 60.8}}}, {"quantity": "the energy of the whole removal from this site by that reagent, in eV", "methods_and_checks": ["A model of a step in thermal atomic layer etching. Materials and reagents are varied systematically, so this pair needn't be a known or workable etch. Each value is the energy of its equation's right side less the left, so a large positive one is a very unfavourable step. What isn't in square brackets is a gas. Each gas is the one written molecule, though some would condense or form dimers, as those of Al and Ga do strongly. Plane-wave PAW DFT, with no zero-point terms. Learned potentials proposed the structures, r²SCAN+rVV10 converged them, and any other method is a single point on those. RPBE has no dispersion term, so can put a state that dispersion binds, as it does a large adsorbed molecule, far too high. This sort missed our check against the temperatures at which chlorosilanes and TiCl₄ begin to etch fluoride powders, which tests only an order. Over 17 cases, the energy of an atom's whole removal from one flat face in r²SCAN+rVV10 put 28 of 38 like pairs (74%) in the measured order, where the mark was 75% and chance gives 50%. Those cases rest on seven slabs, and no other ligand or sort of surface was tested. With two or more ligands on the atom, one search alone can miss a far lower form. "], "members": [{"member": "1", "note": "[surface] + Al(CH₃)₃ → [vacancy] + TiF₃(CH₃) + AlF(CH₃)₂. Around the vacancy, 1 of the surface's own O has changed site. That state's energy includes this, on which the methods can differ much.", "r²SCAN+rVV10": 3.44, "HSE06-D3(BJ)": 3.44, "rev-vdW-DF2": 2.74, "RPBE": 1.12, "ωB97M-V": 3.33}, {"member": "2", "note": "[surface] + 2 Al(CH₃)₃ → [vacancy] + TiF₂(CH₃)₂ + 2 AlF(CH₃)₂. Around the vacancy, 1 of the surface's own O has changed site. That state's energy includes this, on which the methods can differ much.", "r²SCAN+rVV10": 3.58, "HSE06-D3(BJ)": 3.56, "rev-vdW-DF2": 2.9, "RPBE": 1.31, "ωB97M-V": 3.4}, {"member": "3", "note": "[surface] + 3 Al(CH₃)₃ → [vacancy] + TiF(CH₃)₃ + 3 AlF(CH₃)₂. Around the vacancy, 1 of the surface's own O has changed site. That state's energy includes this, on which the methods can differ much.", "r²SCAN+rVV10": 3.86, "HSE06-D3(BJ)": 3.83, "rev-vdW-DF2": 3.2, "RPBE": 1.65, "ωB97M-V": 3.65}, {"member": "4", "note": "[surface] + 4 Al(CH₃)₃ → [vacancy] + Ti(CH₃)₄ + 4 AlF(CH₃)₂. Around the vacancy, 1 of the surface's own O has changed site. That state's energy includes this, on which the methods can differ much.", "r²SCAN+rVV10": 4.24, "HSE06-D3(BJ)": 4.21, "rev-vdW-DF2": 3.6, "RPBE": 2.08, "ωB97M-V": 4.01}], "agreement": {"margin": 0.03, "all methods but RPBE": {"on_each_member's_sign": {"agree": 4, "disagree": 0}, "on_each_pair's_order": {"agree": 6, "disagree": 0}}, "all methods": {"on_each_member's_sign": {"agree": 4, "disagree": 0}, "on_each_pair's_order": {"agree": 6, "disagree": 0}}, "HSE06-D3(BJ) against r²SCAN+rVV10": {"on_each_member's_sign": {"agree": 4, "disagree": 0}, "on_each_pair's_order": {"agree": 6, "disagree": 0}, "mean_difference": -0.02, "mean_absolute_difference_as_percent_of_the_mean_size": 0.5, "mean_absolute_difference_in_changes_between_members_as_percent_of_their_mean_size": 3.7}, "rev-vdW-DF2 against r²SCAN+rVV10": {"on_each_member's_sign": {"agree": 4, "disagree": 0}, "on_each_pair's_order": {"agree": 6, "disagree": 0}, "mean_difference": -0.67, "mean_absolute_difference_as_percent_of_the_mean_size": 17.7, "mean_absolute_difference_in_changes_between_members_as_percent_of_their_mean_size": 7.5}, "ωB97M-V against r²SCAN+rVV10": {"on_each_member's_sign": {"agree": 4, "disagree": 0}, "on_each_pair's_order": {"agree": 6, "disagree": 0}, "mean_difference": -0.183, "mean_absolute_difference_as_percent_of_the_mean_size": 4.8, "mean_absolute_difference_in_changes_between_members_as_percent_of_their_mean_size": 14.6}, "RPBE against r²SCAN+rVV10": {"on_each_member's_sign": {"agree": 4, "disagree": 0}, "on_each_pair's_order": {"agree": 6, "disagree": 0}, "mean_difference": -2.24, "mean_absolute_difference_as_percent_of_the_mean_size": 59.3, "mean_absolute_difference_in_changes_between_members_as_percent_of_their_mean_size": 20.1}}}]}